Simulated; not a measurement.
{"formula": "Nb12WSn3", "space_group": "Pmmm", "property": "orbital make-up of the electronic states", "method": {"name": "r²SCAN, with Löwdin's projections of the states", "program": "our DFT code", "known_error": "In our tests on 61 crystals, our DFT code and VASP agreed within 0.05 eV on a centre and 1 point on a share nine times in ten, but another choice of orbitals often changes a share by 10 to 60% of itself, and typically moves a centre by 0.1 eV, or by 0.3 for an early metal's d and 0.7 for a metal's p."}, "notes": ["Our DFT code projects the states on free atoms' orbitals, made orthogonal by Löwdin's method, and our own script averages over energy, so counts and shares are approximate.", "A shell's centre is the mean energy of the middle 80% of its filled states, over all its element's atoms, and its marks are the means around their 10% and 90% points. Its count includes its share of the bonds, so a formally empty shell has one too.", "Energies are from the Fermi level, and states are counted down to −17 eV. A shell may have gaps between its marks, so its centre is a mean and needn't be a level. Weight in a distant band can pull a mark far out, and the centre too.", "Densities of states are of both spins, and are converged to about 5%, except beside narrow peaks and in dips. Those at the Fermi level are averaged over about 0.1 eV, so beside a steep edge they take in its tail.", "The rest of the states lies in shells that aren't named, such as most elements' outer s, or in no orbital, as between the atoms. Most metals' empty p shells aren't projected on, so their neighbours' counts and shares take in part of that weight.", "These states are calculated without spin–orbit coupling, which would split Sn 5p and W 5d."], "values": {"filled_shells": {"Nb 4d": {"electrons_per_atom": 4.3, "centre_eV": -1.88, "lower_mark_eV": -4.0, "upper_mark_eV": -0.4}, "W 5d": {"electrons_per_atom": 4.8, "centre_eV": -2.05, "lower_mark_eV": -3.5, "upper_mark_eV": -0.6}, "Sn 5s": {"electrons_per_atom": 1.2, "centre_eV": -8.41, "lower_mark_eV": -9.0, "upper_mark_eV": -5.6}, "Sn 5p": {"electrons_per_atom": 2.8, "centre_eV": -3.24, "lower_mark_eV": -4.7, "upper_mark_eV": -1.2}}, "states_at_the_fermi_level_per_eV_per_atom": 0.84, "mean_states_per_eV_per_atom_in_ranges_from_the_fermi_level": {"−1.5 to 0 eV": 1.07, "−0.3 to 0 eV": 0.97, "0 to 0.3 eV": 0.65, "0 to 1.5 eV": 0.6}, "shares_at_the_fermi_level_percent": {"Nb 4d": 84, "Sn 5p": 4, "W 5d": 3, "Sn 5s": 1, "the rest": 9}, "states_at_the_fermi_level_per_eV_per_atom_of_its_element": {"Nb 4d": 0.94, "W 5d": 0.34, "Sn 5s": 0.025, "Sn 5p": 0.16}}, "structure": {"cell": {"a": 5.275, "b": 5.286, "c": 10.546}, "sites": [["Nb", "2i", 0.2589, 0, 0], ["Nb", "2j", 0.2491, 0, 0.5], ["Nb", "2r", 0, 0.5, 0.1176], ["Nb", "2r", 0, 0.5, 0.3718], ["Nb", "4v", 0.5, 0.2578, 0.2431], ["W", "1f", 0.5, 0.5, 0], ["Sn", "1h", 0.5, 0.5, 0.5], ["Sn", "2q", 0, 0, 0.2499]], "relaxed_in": "r²SCAN", "starting_structure": "a calculated one from the Alexandria database"}, "ground_state": {"method": "r²SCAN", "program": "our DFT code", "energy_above_hull_meV_per_atom": 0, "magnetic_order": "none"}, "notes_on_the_results": {"notes": ["Within 1.5 eV of the Fermi level the density of states, per eV and atom and averaged over about 0.1 eV, is highest (1.21) at −0.60 eV. Within 1.5 eV of the Fermi level it is lowest (0.48) at +0.85 eV."]}, "run_times": {"this_property": ["Our DFT code, r²SCAN single point with density of states (16 atoms, 196 k-points, 1,183-point k-mesh for the density of states): 76 s on 16 vCPUs (Intel Xeon)."]}}